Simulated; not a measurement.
{"formula": "NaPaP2", "space_group": "R-3m", "property": "relaxed structure and formation energy", "method": {"name": "r²SCAN", "program": "dft", "known_error": "On compounds of Pa to Cm in our tests, with or without rVV10, it missed over 50 measured formation enthalpies by 0.07 to 0.08 eV per atom and 147 volumes by 2.2% on average. Its competing phases and elements may have used any of our builds. Put on one zero, their energies agreed within 0.13 meV per atom in nine of ten, but about one magnetic run in fifty ended in another state."}, "notes": ["A learned potential took the relaxation's first steps, and DFT finished it. No distortion of lower symmetry was looked for, except any that an order of spins or orbitals brings, so the crystal may be unstable against one.", "The values with spin–orbit coupling rest on a further run, with no atom moved. All the others leave it out. With Pa to Cm we haven't tested the coupling's effect on the formation energy against measurement, and it can differ much between functionals and between programs.", "The hull is built from a list of measured and predicted phases of these elements, in the same method. Most of those were relaxed by a learned potential and then loosely by DFT, which in a few left the potential's cell as it was.", "In our tests the cohesive energies of Th to Cm missed by up to 1 eV per atom.", "Our list of phases has no other structure of this formula, so none was compared.", "Few compounds of Pa have been made, so a missing competing phase is likelier than usual.", "Protactinium has no stable isotope, so this crystal is radioactive.", "The gap in r²SCAN is typically 20 to 30% too narrow, by our tests.", "With spin–orbit coupling a gap in r²SCAN is usually too narrow, so it needn't be nearer the real one than the gap without."], "values": {"formation_energy_eV_per_atom": -1.038, "energy_above_hull_meV_per_atom": 0, "cohesive_energy_eV_per_atom": 4.59, "band_gap_eV": 1.35, "gap_is_direct": false, "least_direct_gap_eV": 1.44, "density_g_per_cm3": 5.39, "volume_Å3_per_atom": 24.32, "magnetic_order": "none", "formation_energy_with_spin_orbit_eV_per_atom": -1.055, "band_gap_with_spin_orbit_eV": 1.25, "least_direct_gap_with_spin_orbit_eV": 1.34, "dimensions_of_bonding": 3, "is_polar": false, "nearest_neighbours_Å": {"Pa–P": 2.76, "Na–P": 3.06}, "neighbours": {"Na": "6 P at 3.06 Å [NaP₆ octahedron, angles 85 to 95°]", "Pa": "6 P at 2.76 Å [PaP₆ octahedron, angles 83 to 97°]", "P": "3 Pa at 2.76 Å and 3 Na at 3.06 Å"}, "lowest_mixture_of_other_formulas": [{"formula": "Pa3P4", "space_group": "I-43d", "share_of_atoms": 0.583, "formation_energy_eV_per_atom": -1.363, "structure_is_from": "the Materials Project"}, {"formula": "Na5P4", "space_group": "C2/m", "share_of_atoms": 0.321, "formation_energy_eV_per_atom": -0.513, "structure_is_by_analogy": true}, {"formula": "Na3P", "space_group": "P6_3/mmc", "share_of_atoms": 0.095, "formation_energy_eV_per_atom": -0.469, "structure_is_from": "the Materials Project"}], "energy_above_that_mixture_meV_per_atom": -34}, "structure": {"cell": {"a": 4.13, "c": 19.763}, "sites": [["Na", "3a", 0, 0, 0], ["Pa", "3b", 0, 0, 0.5], ["P", "6c", 0, 0, 0.2367]], "relaxed_in": "r²SCAN", "before_relaxation": {"source": "a calculated one from the Alexandria database", "space_group": "R-3m", "cell": {"a": 4.141, "c": 19.731}, "sites": [["Na", "3a", 0, 0, 0], ["Pa", "3b", 0, 0, 0.5], ["P", "6c", 0, 0, 0.2361]]}}, "notes_on_the_results": {"notes": ["Through its 6 P, Na shares edges with 6 Na and 6 Pa, and corners with 6 Pa. Through its 6 P, Pa shares edges with 6 Na and 6 Pa, and corners with 6 Na.", "The formation energy is relative to bcc Na, tetragonal Pa and black P (measured enthalpies usually start from red P or else from white P, which lies higher).", "No moments survive from a start with parallel spins.", "The band gap is indirect, from a point near k = (0.23, 0.24, 1.42) to a point near k = (0.01, 0.24, 1.36). The least direct gap lies at a point near k = (0.01, 0.29, 0.94). Here k is in the reciprocal axes of the conventional cell."]}, "run_times": {"relaxation_and_ground_state": ["The learned potential PET-MAD, first guess at the structure, which DFT may not use (4 atoms): 11 s on 4 vCPUs (AMD EPYC).", "r²SCAN single point, 3 runs (4 atoms): from 5 s (64 k-points) to 9 s (500 k-points) on 4 vCPUs (Intel Xeon), summing to 21 s.", "r²SCAN relaxation (4 atoms, 108 k-points, 6 steps): 10 s on 4 vCPUs (Intel Xeon).", "r²SCAN single point with band energies, 4 runs (4 atoms, 108 k-points): from 5 s (bands at 90 k-points) to 8 s (bands at 68 k-points) on 4 vCPUs (Intel Xeon), summing to 28 s.", "r²SCAN+SOC single point with band energies (4 atoms, 64 k-points, bands at 13 k-points): 9 s on 4 vCPUs (Intel Xeon).", "r²SCAN+SOC single point with band energies (4 atoms, 64 k-points, with a search for the band edges over many further k-points): 4 s on 16 vCPUs (AMD EPYC).", "Together these used 6.3 vCPU-minutes."]}}